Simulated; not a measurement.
{"formula": "KFeGe2O6", "space_group": "C2/c", "property": "magnetic ground state among collinear orders", "method": {"name": "r²SCAN+U (U = 2.5 eV on Fe)", "program": "dft", "known_error": "On oxides and halides with a U in our tests, it told rightly whether a magnet has a net moment or is an antiferromagnet in 158 of 184, missed measured ordered moments by 0.3 μB on average, and gave an order to 10 of 11 that really have none. Its competing phases and elements may have used any of our builds. Put on one zero, their energies agreed within 0.13 meV per atom in nine of ten, but about one magnetic run in fifty ended in another state."}, "notes": ["The moments are spins alone, and a site's is that within a sphere whose radius is about 0.4 of its atom's shortest bond.", "A label such as O3 counts that element's sites, in the structure's order.", "In our tests on oxides, the gap in r²SCAN with a U missed measured ones by 0.5 eV on average, and was about as often too wide as too narrow."], "caution": "Some of these results are doubtful; see the notes after them.", "values": {"magnetic_order": "antiferromagnetic", "kind_of_order_is_decided_in_this_method": true, "net_moment_μB_per_formula_unit": 0.0, "site_moments_μB": {"Fe": [4.0, -4.0], "O3": [0.1, -0.1]}, "list_of_orders": [{"order": "the ground state's order (spins opposed in all of the Fe–Fe pairs at 3.33 Å and none at 5.80 Å)", "energy_meV_per_magnetic_atom": -32}, {"order": "spins opposed in all of the Fe–Fe pairs at 3.33 Å and half at 5.80 Å", "energy_meV_per_magnetic_atom": -31}, {"order": "spins opposed in all of the Fe–Fe pairs at 3.33 Å and all at 5.80 Å", "energy_meV_per_magnetic_atom": -31}, {"order": "spins opposed in half of the Fe–Fe pairs at 3.33 Å and half at 5.80 Å", "energy_meV_per_magnetic_atom": -21}, {"order": "parallel spins", "energy_meV_per_magnetic_atom": 0}]}, "structure": {"cell": {"a": 10.125, "b": 9.255, "c": 5.563, "beta": 105.64}, "sites": [["K", "4e", 0, 0.194, 0.25], ["Fe", "4e", 0, 0.5995, 0.25], ["Ge", "8f", 0.2166, 0.092, 0.8058], ["O", "8f", 0.105, 0.4329, 0.1155], ["O", "8f", 0.1471, 0.0111, 0.0308], ["O", "8f", 0.1466, 0.2629, 0.7341]], "relaxed_in": "r²SCAN+U (U = 2.5 eV on Fe)", "starting_structure": "a calculated one from the Open Quantum Materials Database"}, "ground_state": {"method": "r²SCAN+U", "program": "dft", "energy_above_hull_meV_per_atom": 23}, "notes_on_the_results": {"notes": ["By their coarse meshes of k-points, the list's energies can be several meV off.", "Spins are opposed in all of the Fe–Fe pairs at 3.34 Å. The spins form alternating (1 0 −1) layers, 2.7 Å apart.", "This is the lowest state found from 11 collinear starts. The list's distances and energies, per Fe, are from rougher runs with fewer k-points, on the structure relaxed from parallel spins. With the two compared states relaxed and with the full k-points, this state lies 33 meV per Fe below parallel spins. The list leaves out further states, from −21 up."]}}